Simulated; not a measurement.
{"formula": "BaH2", "space_group": "Pnma", "property": "relaxed structure and ground state", "method": {"name": "PBEsol", "program": "dft", "in_general": "The crystal is relaxed with density functional theory in a plane-wave PAW code, using PBEsol, a GGA functional, with spin. DFT starts from a learned potential's guess (PET-MAD or PET-OMat) where that lies near the starting structure, and from the starting structure too where the guess goes far. A few collinear magnetic orders are tried wherever a moment survives, and the relaxation keeps the starting symmetry unless such an order lowers it. All this is at 0 K, for perfectly ordered crystals, without zero-point energy, spin–orbit coupling, a Hubbard U or long-range dispersion forces."}, "values": {"volume_Å3_per_atom": 17.54, "density_g_per_cm3": 4.4, "formation_energy_eV_per_atom": -0.557, "band_gap_eV": 2.5, "least_direct_gap_eV": 3.14, "magnetic_order": "none"}, "structure": {"cell": {"a": 6.639, "b": 4.113, "c": 7.709}, "sites": [["Ba", "4c", 0.2396, 0.25, 0.1112], ["H", "4c", 0.351, 0.25, 0.428], ["H", "4c", 0.4728, 0.25, 0.8125]], "relaxed_in": "PBEsol", "starting_structure": "a measured one from the Crystallography Open Database", "before_relaxation": {"space_group": "Pnma", "cell": {"a": 6.792, "b": 4.168, "c": 7.858}, "sites": [["Ba", "4c", 0.2397, 0.25, 0.1114], ["H", "4c", 0.354, 0.25, 0.4135], ["H", "4c", 0.457, 0.25, 0.826]]}}, "measured": ["Measured at an unlisted temperature: a = 6.792 Å, b = 4.168 Å and c = 7.858 Å (Zeitschrift für Kristallographie 209, 458, 1994; COD 8103886). The relaxed volume is 5.4% smaller. In the measured cell, the relaxed fractional coordinates put every atom but H within 0.01 Å of its measured place, and every H within 0.16 Å. A measured place of H is often rough, above all where it was found with X-rays, which hardly see H and put it too near the atom that it is bonded to."], "notes_on_the_results": {"notes": ["Relaxed BaH₂: space group Pnma, 12 atoms in the primitive cell, 17.54 Å³ per atom, 4.40 g/cm³", "Neighbours: Ba has 9 H at 2.55 to 2.94 Å. H1 has 4 Ba (1 at 2.55, 2 at 2.57 and 1 at 2.60 Å). H2 has 5 Ba (1 at 2.78, 2 at 2.87 and 2 at 2.94 Å). The shortest Ba–Ba distance is 3.95 Å.", "Formation energy: −0.557 eV per atom, from bcc Ba (space group Im-3m) and H₂ molecules.", "Magnetism: no moments survive from a start with parallel spins.", "Band gap (PBEsol): 2.50 eV, indirect, from a point near k = (0.29, 0, 0) to a point near k = (0.42, 0.35, 0). The least direct gap is 3.14 eV, at a point near k = (0.42, 0.33, 0). Here k is in the reciprocal axes of the conventional cell."]}, "run_times": {"this_calculation": ["PBEsol single point, 2 runs (12 atoms): 9 s (54 k-points, spin-polarised) and 12 s (200 k-points) on 4 vCPUs (Intel Xeon).", "PBEsol relaxation (12 atoms, 54 k-points, 5 steps): 11 s on 4 vCPUs (Intel Xeon).", "PBEsol single point with band energies, 4 runs (12 atoms, 54 k-points): from 7 s (bands at 4 k-points) to 19 s (bands at 85 k-points) on 4 vCPUs (Intel Xeon), summing to 46 s.", "Together these used 5.2 vCPU-minutes."]}}